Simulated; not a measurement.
{"material": "amorphous Ge₃₅Sb₂₄Te₂₉S₁₂", "family": "infrared chalcogenide glasses", "design": {"base": "Ge", "second": "Te", "second_percent": 29, "third": "S", "third_percent": 12, "fourth": "Sb", "fourth_percent": 24}, "nominal_atomic_percent": {"Ge": 35.0, "S": 12.0, "Sb": 24.0, "Te": 29.0}, "method": "One cell of this glass, which learned potentials quenched from the melt and DFT then relaxed. One cell's values scatter about the glass's. The melts were cooled under a load, which was chosen to bring six trial glasses near their measured densities. So fast a quench leaves more disorder than a real glass has, and the composition may really crystallise or unmix. VASP then calculated the cells in r²SCAN+rVV10 at one k-point, without spin. A cell counts as relaxed if no force is over 0.15 eV/Å. A learned potential proposes how the ions follow a strain or a field, and directions in which it slides are pinned. That can leave one cell's modulus a fifth too high. The moduli are Voigt's averages, an upper bound. Neighbours are counted within 0.4 Å of the sum of their covalent radii but not across four-membered rings, and their means are over the atoms. The mean bond length averages each kind of bond's median. The formation energy is from the elements' crystals and molecules, whose runs had their own cutoff and k-meshes, with no correction. The electrons' responses are plain r²SCAN's. The spectrum is of independent electrons on a finer mesh, with the empty bands raised by HSE06's shift. Tauc's line is fitted where α is 100,000 to 400,000 per cm. The index is at 1550 nm, from that spectrum alone. The index leaves out the defects' absorption, below the Tauc gap or under 0.25 eV in r²SCAN. A nearly gapless cell's index can be a fifth from the others'.", "check_against_measurements": {"summary": "Against measurements on chalcogenide films and glasses, this method's mean error, and its root-mean-square error in a change, were: density 3% low and 4% (32 cases, and 1 with no value); Young's modulus 14% low and 20% (32 cases); index 7% high and 11% (18 cases); dielectric constant κ 4% high and 24% (8 cases, and 2 with no value); Tauc gap 22% low and 29% (27 cases). Over amorphous materials of all sorts, they were 1% high and 2% for 50 bond lengths, and 1% high and 13% for 53 coordination numbers. Between like materials the Tauc gap did no better than predicting no change. There were too few cases to judge dielectric constant κ. No formation energy or thermal conductivity was compared.", "properties": {"density": {"bar": "met", "least_change_taken_as_resolved": "10%"}, "Young's modulus": {"bar": "missed, with an error in a change of 20%, against a bar of 13% and 44% for predicting no change", "least_change_taken_as_resolved": "22%"}, "refractive index": {"bar": "missed, with an error in a change of 11%, against a bar of 3.5% and 22% for predicting no change", "least_change_taken_as_resolved": "13%"}, "mean bond length": {"bar": "missed, with an error in a change of 2.7% among films, against a bar of 2% and 22% for predicting no change", "least_change_taken_as_resolved": "4%"}, "mean coordination number": {"bar": "missed, with an error in a change of 13% (15% among films), against a bar of 10% and 69% for predicting no change", "least_change_taken_as_resolved": "17%"}}, "failed": {"Tauc gap, between like materials": "an error in a change of 29%, against a bar of 9% and 24% for predicting no change"}}, "atoms_in_the_cell": {"Ge": 35, "S": 12, "Sb": 24, "Te": 29}, "density_g_per_cm3": 5.492, "youngs_modulus_gpa": 34.117, "mean_coordination": 3.06, "mean_bond_length_angstrom": 2.666, "formation_energy_ev_per_atom": 0.027, "bulk_modulus_gpa": 25.229, "shear_modulus_gpa": 13.383, "failures": [], "structure_from_the_learned_potential": {"cubic_cell_side_angstrom": 14.254, "positions_angstrom": {"Ge": [[13.083, 9.671, 12.922], [11.578, 6.818, 9.665], [12.266, 5.871, 11.819], [4.203, 1.91, 3.597], [1.184, 11.679, 1.137], [7.739, 7.084, 5.248], [6.507, 7.762, 8.909], [6.761, 14.194, 1.326], [1.698, 4.771, 1.907], [7.309, 4.352, 2.108], [5.033, 4.139, 4.624], [6.752, 8.283, 1.886], [13.973, 4.97, 0.509], [0.888, 3.499, 10.168], [4.361, 4.977, 10.878], [0.798, 10.667, 9.843], [8.063, 5.343, 13.797], [11.966, 6.056, 1.542], [12.981, 3.56, 11.377], [3.947, 10.42, 8.186], [3.563, 13.057, 11.69], [5.892, 13.863, 9.281], [10.958, 11.106, 9.307], [0.567, 0.241, 11.412], [1.653, 8.387, 1.943], [9.354, 1.75, 5.906], [1.58, 5.296, 8.589], [4.875, 5.367, 6.925], [9.242, 2.804, 1.815], [2.323, 4.005, 12.149], [12.447, 12.156, 13.429], [10.597, 6.271, 13.639], [13.024, 5.572, 6.386], [6.18, 9.692, 7.359], [10.038, 8.695, 8.975]], "S": [[10.686, 12.537, 0.586], [3.894, 4.216, 8.695], [8.257, 8.08, 10.24], [13.413, 6.708, 8.343], [6.921, 5.846, 7.779], [12.886, 10.076, 10.505], [1.385, 12.311, 11.666], [7.269, 3.849, 4.459], [3.842, 7.351, 6.673], [6.487, 9.253, 5.107], [10.1, 10.867, 4.409], [13.962, 13.376, 0.414]], "Sb": [[1.529, 1.107, 9.083], [0.209, 12.517, 7.948], [12.624, 13.0, 4.487], [4.037, 1.152, 10.571], [2.501, 8.136, 8.683], [2.882, 12.361, 6.767], [7.164, 1.557, 12.481], [1.687, 1.633, 13.503], [0.637, 6.212, 12.589], [5.917, 0.129, 6.64], [4.765, 10.387, 14.125], [10.162, 9.936, 2.013], [10.931, 2.33, 10.297], [1.664, 6.556, 3.908], [7.778, 11.495, 4.668], [11.797, 0.03, 1.961], [12.055, 1.945, 7.465], [2.623, 7.959, 13.781], [13.241, 2.586, 13.835], [4.516, 7.698, 10.749], [1.652, 10.397, 5.029], [8.406, 0.115, 10.112], [3.852, 5.445, 0.438], [10.547, 4.462, 6.248]], "Te": [[9.769, 2.132, 13.514], [4.866, 6.388, 3.041], [0.955, 4.102, 6.295], [4.995, 13.554, 3.249], [9.122, 7.269, 2.757], [13.634, 9.716, 1.886], [13.098, 7.123, 4.277], [10.478, 8.891, 13.179], [12.298, 13.8, 11.294], [10.55, 13.85, 7.077], [8.058, 11.477, 7.622], [7.498, 10.964, 1.475], [7.421, 2.273, 7.781], [1.173, 12.836, 3.6], [13.6, 10.128, 6.564], [3.55, 1.608, 6.294], [10.044, 7.866, 6.462], [4.07, 13.161, 14.234], [11.427, 3.787, 2.886], [9.971, 4.778, 9.057], [9.268, 11.826, 11.324], [6.939, 4.226, 11.355], [6.774, 7.646, 13.546], [8.987, 0.484, 3.111], [13.671, 1.276, 5.177], [5.198, 11.414, 10.357], [3.766, 9.93, 2.464], [1.728, 2.28, 2.676], [5.627, 2.524, 1.075]]}}, "structure_relaxed_by_dft": {"cubic_cell_side_angstrom": 14.24, "positions_angstrom": {"Ge": [[13.098, 9.617, 13.033], [11.515, 6.786, 9.579], [12.289, 5.943, 11.79], [4.268, 1.903, 3.379], [1.27, 11.722, 1.081], [7.718, 7.063, 5.322], [6.466, 7.797, 8.917], [6.888, 14.188, 1.297], [1.854, 4.832, 1.85], [7.33, 4.381, 2.31], [4.849, 4.099, 4.665], [6.898, 8.277, 1.865], [14.175, 4.999, 0.352], [0.828, 3.493, 10.064], [4.363, 4.918, 10.804], [0.731, 10.564, 9.93], [8.031, 5.378, 13.924], [12.101, 5.766, 1.451], [12.914, 3.6, 11.311], [3.79, 10.453, 8.33], [3.571, 12.997, 11.643], [5.948, 13.797, 9.25], [11.053, 11.117, 9.43], [0.573, 0.229, 11.396], [1.673, 8.455, 1.866], [8.741, 1.514, 6.013], [1.554, 5.288, 8.489], [4.769, 5.48, 6.859], [9.246, 2.762, 1.908], [2.312, 3.973, 12.021], [12.454, 12.126, 13.41], [10.585, 6.317, 13.653], [12.852, 5.413, 6.227], [6.015, 9.732, 7.434], [10.03, 8.735, 8.953]], "S": [[10.656, 12.55, 0.526], [3.895, 4.208, 8.571], [8.254, 8.045, 10.23], [13.301, 6.569, 8.176], [6.866, 5.96, 7.627], [12.821, 9.884, 10.594], [1.39, 12.28, 11.67], [7.127, 3.827, 4.612], [3.691, 7.442, 6.634], [6.432, 9.284, 5.207], [10.059, 10.897, 4.575], [13.952, 13.386, 0.395]], "Sb": [[1.436, 1.05, 9.008], [14.225, 12.328, 8.0], [12.683, 12.971, 4.445], [3.971, 1.115, 10.461], [2.405, 8.11, 8.744], [2.702, 12.45, 6.953], [7.18, 1.61, 12.526], [1.827, 1.638, 13.408], [0.715, 6.276, 12.378], [6.098, 0.358, 6.584], [4.788, 10.42, 14.116], [10.185, 10.02, 2.169], [10.813, 2.353, 10.242], [1.575, 6.635, 3.849], [7.748, 11.501, 4.874], [11.841, 0.007, 1.92], [12.122, 1.738, 7.487], [2.646, 8.124, 13.642], [13.353, 2.589, 13.756], [4.487, 7.629, 10.745], [1.715, 10.435, 5.089], [8.445, 0.058, 10.28], [3.993, 5.677, 0.415], [10.526, 3.902, 6.251]], "Te": [[9.753, 2.318, 13.529], [5.016, 6.469, 3.021], [0.991, 4.15, 6.13], [5.068, 13.578, 3.215], [9.235, 7.331, 2.813], [13.681, 9.87, 1.996], [12.936, 7.026, 3.795], [10.474, 8.935, 13.308], [12.291, 13.781, 11.303], [10.476, 13.792, 6.924], [7.973, 11.41, 7.815], [7.488, 11.0, 1.579], [7.238, 2.328, 8.282], [1.258, 12.869, 3.567], [13.535, 10.016, 6.425], [3.699, 1.762, 6.154], [10.03, 7.808, 6.476], [4.098, 13.219, 14.191], [11.635, 3.514, 2.811], [9.854, 4.735, 8.941], [9.227, 11.702, 11.417], [6.928, 4.292, 11.396], [6.878, 7.786, 13.522], [9.04, 0.392, 3.09], [13.791, 1.235, 5.181], [5.191, 11.257, 10.498], [3.763, 9.991, 2.489], [1.74, 2.324, 2.556], [5.744, 2.58, 1.023]]}}, "run_times": ["melt and quench on a learned NEP in LAMMPS, and an anneal on PET-MAD-S 1.6, 6 runs (100 atoms): 1,374 to 1,559 s each on 4 vCPUs (AMD EPYC).", "r²SCAN+rVV10 relaxation in VASP, 6 runs (100 atoms): 530 to 964 s each on 16 vCPUs (AMD EPYC, Intel Xeon).", "r²SCAN response to a field in VASP, 4 runs (100 atoms): 1,562 to 4,018 s each on 16 vCPUs (AMD EPYC, Intel Xeon).", "r²SCAN+rVV10 force constants in VASP, 4 runs (100 atoms): 652 to 1,022 s each on 16 vCPUs (AMD EPYC).", "r²SCAN+rVV10 elastic constants in VASP, 6 runs (100 atoms): 832 to 1,466 s each on 16 vCPUs (AMD EPYC, Intel Xeon).", "HSE06 levels in VASP, 4 runs (100 atoms): 146 to 230 s each on 16 vCPUs (AMD EPYC, Intel Xeon).", "r²SCAN optical spectrum in VASP, 4 runs (100 atoms): 498 to 635 s each on 16 vCPUs (AMD EPYC, Intel Xeon)."]}